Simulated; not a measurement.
{"formula": "SbSBr", "space_group": "Pnma", "property": "relaxed structure and ground state", "method": {"name": "vdW-DF3-opt2", "program": "VASP 6.6.1", "in_general": "The crystal is relaxed with density functional theory in VASP, a plane-wave PAW code, using vdW-DF3-opt2, a nonlocal van der Waals functional, with spin. DFT starts from a learned potential's guess (PET-MAD or PET-OMat) where that lies near the starting structure, and from the starting structure too where the guess goes far. A few collinear magnetic orders are tried wherever a moment survives, and the relaxation keeps the starting symmetry unless such an order lowers it. All this is at 0 K, for perfectly ordered crystals, without zero-point energy, spin–orbit coupling or a Hubbard U. VASP gives the energies, forces and stresses, and our own optimiser moves the atoms and the cell, with the stress corrected for the finite cutoff."}, "structure": {"cell": {"a": 8.219, "b": 3.95, "c": 9.761}, "sites": [["Sb", "4c", 0.126, 0.25, 0.1326], ["S", "4c", 0.3356, 0.25, 0.4509], ["Br", "4c", 0.0137, 0.25, 0.6743]], "relaxed_in": "vdW-DF3-opt2", "starting_structure": "a measured one from the Crystallography Open Database", "before_relaxation": {"space_group": "Pnma", "cell": {"a": 8.178, "b": 3.934, "c": 9.7}, "sites": [["Sb", "4c", 0.1231, 0.25, 0.1321], ["S", "4c", 0.337, 0.25, 0.4518], ["Br", "4c", 0.0132, 0.25, 0.6768]]}}, "values": {"volume_Å3_per_atom": 26.41, "density_g_per_cm3": 4.9, "formation_energy_eV_per_atom": -0.486, "band_gap_eV": 1.61, "least_direct_gap_eV": 1.75, "magnetic_order": "none"}, "measured": ["Measured at an unlisted temperature: a = 8.178 Å, b = 3.934 Å and c = 9.700 Å (Inushima, Journal of Physics and Chemistry of Solids 60, 587, 1999; COD 1521208). The relaxed volume is 1.5% larger. In the measured cell, the relaxed fractional coordinates put every atom within 0.03 Å of its measured place."], "notes_on_the_results": {"notes": ["Relaxed SbSBr: space group Pnma, 12 atoms in the primitive cell, 26.41 Å³ per atom, 4.90 g/cm³", "Neighbours: Sb has 3 S (1 at 2.52 and 2 at 2.67 Å) and 2 Br at 2.96 Å. S has 3 Sb (1 at 2.52 and 2 at 2.67 Å). Br has 2 Sb at 2.96 Å (84° apart). The shortest Sb–Sb distance is 3.86 Å.", "The strongest bonds, judged by their lengths, form chains, and the shortest contact between those is S–Br at 3.43 Å.", "Formation energy: −0.486 eV per atom, from rhombohedral Sb (space group R-3m), orthorhombic S₈ (space group Fddd) and solid Br₂ (space group Cmce).", "Magnetism: no moments survive from a start with parallel spins.", "Band gap (vdW-DF3-opt2): 1.61 eV, indirect, from a point near k = (0, 0.2, 0) to a point near k = (0.25, 0, 0.33). The least direct gap is 1.75 eV, at a point near k = (0.25, 0, 0.33). Here k is in the reciprocal axes of the conventional cell."]}, "run_times": {"this_calculation": ["VASP, vdW-DF3-opt2 single point (12 atoms, 16 k-points, spin-polarised, light settings): 56 s on 16 vCPUs (Intel Xeon).", "The learned potential PET-OMat, finite-difference Hessian to precondition DFT's relaxation, 2 runs (12 atoms): 9 to 10 s each on 4 vCPUs (AMD EPYC).", "VASP, vdW-DF3-opt2 relaxation, 2 runs (12 atoms): 4.1 min (72 k-points, 3 steps) and 5.4 min (16 k-points, 7 steps) on 16 vCPUs (AMD EPYC).", "VASP, vdW-DF3-opt2 single point with band energies (12 atoms, 36 k-points, bands at 101 k-points): 4.6 min on 16 vCPUs (AMD EPYC).", "Together these used 4.0 vCPU-hours."]}}